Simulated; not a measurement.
{"formula": "CoFeF6", "space_group": "P-1", "property": "band gap", "method": {"name": "HSE06, without phonons or spin–orbit coupling", "program": "dft", "known_error": "In our tests on 44 magnetic insulators of 3d metals, HSE06 missed the measured gap, mostly an edge of absorption, by 0.7 eV on average, and was usually too wide."}, "notes": ["The least direct gap is taken within one spin.", "Excitations within a partly filled d shell can absorb light far below this gap.", "Coordinates of k are in the reciprocal axes of the conventional cell.", "The remaining notes are on the crystal's structure and ground state.", "r²SCAN+U can choose the wrong magnetic order, or give one to a crystal that really has none.", "With a U, an order of the d orbitals can distort a crystal far more than it really does."], "structure": {"cell": {"a": 5.015, "b": 5.047, "c": 5.318, "alpha": 62.34, "beta": 62.09, "gamma": 60.72}, "sites": [["Co", "1a", 0, 0, 0], ["Fe", "1h", 0.5, 0.5, 0.5], ["F", "2i", 0.1357, 0.3572, 0.7534], ["F", "2i", 0.2448, 0.8586, 0.2522], ["F", "2i", 0.3641, 0.7505, 0.7486]], "relaxed_in": "r²SCAN+U (U = 2.3 eV on Co and 2.5 eV on Fe)", "starting_structure": "a calculated one from the Open Quantum Materials Database"}, "values": {"band_gap_eV": 3.86, "gap_type": "indirect", "valence_top_at": "Γ", "conduction_bottom_at": "zone-boundary point k = (0.5, 0.5, 0.5)", "least_direct_gap_eV": 3.91, "least_direct_gap_at": "zone-boundary point k = (0.5, 0.5, 0)", "sizes_of_the_largest_moments_within_atomic_spheres_μB": {"Fe": 4.1, "Co": 3.21}}, "ground_state": {"method": "r²SCAN+U", "program": "dft", "energy_above_hull_meV_per_atom": 2, "band_gap_eV": 2.28, "magnetic_order": "ferrimagnetic"}, "notes_on_the_results": {"notes": ["Both edges belong to the majority spin.", "The remaining notes are on the crystal's structure and ground state.", "The crystal's relaxation began in space group R-3 with 8 atoms in the primitive cell, and didn't keep that symmetry."]}, "run_times": {"this_property": ["HSE06 single point with band energies (8 atoms, 4×4×4 k-mesh, bands at 2 k-points, spin-polarised): 34 s on 16 vCPUs (AMD EPYC)."]}}